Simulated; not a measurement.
{"formula": "BaMg4In2", "space_group": "R-3m", "property": "plasma frequency and Fermi velocity", "method": {"name": "r²SCAN", "program": "The DFT code and BoltzTraP2 26.3.1", "known_error": "In our tests on 28 metals, its plasma frequencies missed the measured ones by 13% in the median and were mostly too high, most of all in the magnets Fe and FeSn, at 1.7 and 2.6 times the measured."}, "notes": ["BoltzTraP2 interpolated the bands from 826 irreducible k-points. The sums over the Fermi surface are at 300 K, without spin–orbit coupling. The plasma frequency is Drude's, unscreened. All electrons are taken to have one mean free path λ, which isn't calculated. Correlations that make electrons heavier are left out."], "structure": {"cell": {"a": 4.95, "c": 27.879}, "sites": [["Ba", "3a", 0, 0, 0], ["Mg", "6c", 0, 0, 0.1411], ["Mg", "6c", 0, 0, 0.436], ["In", "6c", 0, 0, 0.2497]], "relaxed_in": "r²SCAN", "starting_structure": "a calculated one from the Alexandria database"}, "values": {"plasma_frequency_eV": 3.57, "rms_fermi_velocity_1e5_m_per_s": 5.83, "resistivity_times_mean_free_path_1e-16_ohm_m2": 23.5, "lowest_plasma_frequency_eV": 2.79, "highest_plasma_frequency_eV": 3.91, "resistivity_times_mean_free_path_along_best_axis_1e-16_ohm_m2": 20.1, "resistivity_times_mean_free_path_along_worst_axis_1e-16_ohm_m2": 35.2}, "ground_state": {"method": "r²SCAN", "program": "dft", "energy_above_hull_meV_per_atom": 18, "magnetic_order": "none"}, "notes_on_the_results": {"notes": ["The plasma frequency is 3.91 eV in the ab plane and 2.79 along c, with a root mean square of 3.57. On their own k-mesh, these sums have 0.40 states per eV and atom at the Fermi level.", "The resistivity times λ is 20.1 × 10⁻¹⁶ Ω m² in the ab plane and 35.2 along c, with a harmonic mean of 23.5."]}, "run_times": {"this_property": ["r²SCAN single point with band energies, 2 runs (7 atoms, 256 k-points): 18 s (bands at 50 k-points) and 20 s (bands at 132 k-points) on 4 vCPUs (AMD EPYC).", "r²SCAN single point with band energies, 5 runs (7 atoms, 256 k-points): from 8 s (bands at 319 k-points) to 11 s (bands at 826 k-points) on 16 vCPUs (AMD EPYC), summing to 47 s.", "BoltzTraP2, band interpolation and Boltzmann transport, 4 runs (7 atoms, 7 bands): from 5 s (50 irreducible k-points) to 9 s (826 irreducible k-points) on 4 vCPUs (AMD EPYC), summing to 27 s.", "Together these used 17 vCPU-minutes."]}}